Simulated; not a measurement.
{"what": "the O 1s, Ga 2p and Si 2p XPS lines at a defect", "defect": "interstitial H", "place": "2.4 Å into the amorphous SiO₂ from interface 2, the N face, (000-1), of GaN under SiO₂", "stack": "SiO₂ on the polar faces of GaN", "series": ["XPS lines: interstitial H in a stack of SiO₂ on the polar faces of GaN, by its depth at interface 2, the N face, (000-1), of GaN under SiO₂"], "model": "The clean cell has 266 atoms and is 11.5 × 11.5 Å in the plane. It repeats 12 Å of GaN and 13 Å of amorphous SiO₂, with no vacuum. In the plane the GaN has r²SCAN's lattice constant (a = 3.184 Å). The film is one small, fully bonded network of about 2.3 g/cm³, which stands in for the glass. Interface 1 has 12 Ga–O bonds to the film. Interface 2 has seven N–Si and four N–Ga bonds to the film, with four Ga atoms in the film beside it. Both faces' bonding was chosen by counting electrons, to fill every bond and to offset the crystal's polarisation. The cell has one threefold Ga atom and three threefold O atoms. The cell is one of 48 networks that were annealed by switching bonds under a model of springs, with six H atoms on chosen sorts of site. The learned potential PET-MAD relaxed the lowest, and r²SCAN chose among eight for a low energy, a clean gap, a small field in the channel and a usual density. The cell was aged until 47 anneals and pushes with PET-MAD proposed nothing that r²SCAN put 0.01 eV lower. r²SCAN then relaxed its atoms and its period. A real interface has many local structures, and this is only one.", "method": "XPS binding energies by ΔSCF in VASP 6.6.1, with plane waves to 420 eV and PAW potentials, in the screened hybrid HSE06, the meta-GGA r²SCAN and the GGA PBEsol, each self-consistent. A binding energy is the total energy with one core electron taken from one atom, less the ground state's, with the atoms held. The valence electrons relax about the hole. The hole is spherical and has no spin, and the other core electrons are frozen, so there are no multiplets, spin–orbit splittings, satellites or widths. The structures were relaxed beforehand in our DFT code's HSE06. The runs have the one k-point (¼, ¼, ¼). The electron leaves the cell, and the hole's periodic images are removed by this study's own solution of Komsa and Pasquarello's model, with the layers' calculated optical permittivities. That leaves a lone hole at its nearest interface, with the thick layer on each side going on for ever, and with any layer of under 8.5 Å between them as it is. No layer has free carriers. The defect has the lowest form that a search found near its site, from starts that were built by rule or proposed by learned potentials. It's named as it was built, and its bonds show what it became. Only a few of the added and near atoms have a hole. Most near ones were picked for a bond to an added atom or for the largest change of their potential in our DFT code, so they aren't typical. Each charge has the spin that a search for lower electronic states found in our DFT code, and keeps it with the hole. Of the charges that stayed at the defect, those given are up to three that HSE06 has lowest as the Fermi level crosses the gap of GaN, with the one at its top, and the neutral one of a bare O vacancy. None under −4 was tried, and those over +4 only for some impurities and added protons. The defect's own images are removed by that model too, with static permittivities, and its cell is lined up with the clean stack at the far atoms. The PAW files are Ga_d, H, N, O and Si_GW. VASP's warning from BRMIX comes once, as a charged cell's run starts from neutral atoms' densities, and is harmless there. Where mixing didn't settle, a run went on by direct minimisation, and any error from FEXCP is that first try's.", "known_errors": "Against measurements, this study's HSE06 values (r²SCAN's at metals) were off on average by 0.32 eV (28.4%) in 55 shifts of atoms at interfaces or defects (with the right sign in 50 of the 51 of 0.3 eV or more), 0.33 eV (12.1%) in 16 shifts between layers (with the right sign in 16 of the 16 of 0.3 eV or more) and 0.42 eV (42% of a typical shift of 1 eV) in 38 lines counted from another element's or from a metal's Fermi level. Our marks are 25% with nine right signs in ten for each of the first two groups, and 0.5 eV for the third. By those, the first misses. Without GeO₂'s values, whose miss led us to change Ge's PAW file, the first group was 0.29 eV (26.6%) off, and the first misses. 49 more measured values have no calculated one. A measured peak's assignment to a bonding is itself often inferred, and some were measured on another shell, as Ga's and Ge's 3d. Of the shifts in the first two groups, O's 12 were 0.50 eV (32.1%) off; Ga's 6 were 0.39 eV (55%) off, too small; Si's 36 were 0.20 eV (10.8%) off. As a test of the frozen core, HSE06's shifts between gas molecules were set against all-electron ΔSCF in PySCF: O 1s was, on average over 15 shifts, 0.02 eV (1%) off; Ga 2p was, on average over 2 shifts, 0.08 eV (5%) too large; Si 2p was, on average over 5 shifts, 0.26 eV (12%) too large. In r²SCAN, a cell of twice the area moved six shifts in three clean stacks by up to 0.04 eV (4% of a shift of 1 eV), and a 4 × 4 mesh of k-points by up to 0.01. A shift between two layers includes this model's interface dipole. Its error can only be judged from the band offsets, which have the functional's own error too. In our DFT code's HSE06 its barrier for holes from GaN into amorphous SiO₂, at its (0001) face, is 1.16 eV (53%) under the median of 4 laboratories' measurements, which span 1.4 eV. In our DFT code's HSE06 its barrier for holes from GaN into amorphous SiO₂, at its (000-1) face, is 1.60 eV (60%) under the median of 2 laboratories' measurements, which span 1.1 eV. Over this study's defects the size checks average 0.02, 0.03 and 0.07 eV at charges 0, ±1 and ±2 (about 9, 3 and 6% of the initial-state changes), though far-reaching forms have none. At ±3 and ±4, where few have one, the correction for the defect's images averages 0.4 eV (25%). No higher charge has one, so those are the least sure. ", "conventions": "A shift is positive where the binding energy is higher, and counts from a layer's mean line in the clean stack: O 1s and Si 2p from that of the amorphous SiO₂ and Ga 2p from that of the GaN. A mean line is that of the layer's regular inner atoms, with their mean initial state and the mean screening of up to three of them. A shift's initial-state part is that of the core's Kohn–Sham level in the ground state, and its final-state part is the rest, which comes from how the hole is screened. Each binding energy is calculated as a difference from the same line in a gas, and put on an absolute scale by the measured O 1s at 539.9 eV in H₂O (as given in Huang, J. Chem. Theory Comput., 20, 7990, 2024) and Si 2p at 107.3 eV in SiH₄ (as given in Ozaki, arXiv:1607.05544, 2016). A shift uses no measured value. The valence edge of GaN is its bulk's, at the layer's middle in the clean stack, in each functional's own bands, and a crystal's includes spin–orbit coupling. Its distance from this cell's last filled level is our DFT code's, with r²SCAN's for PBEsol. A measurement from the Fermi level is higher by that level's height over the edge. An IAO charge is an atom's charge in our DFT code's intrinsic atomic orbitals, in HSE06, without the hole. Atoms keep their numbers in the clean stack. A depth counts from the plane that divides two layers, which an interface's own atoms can lie on either side of. Interface 1 is the Ga face, (0001), of GaN under SiO₂. Interface 2 is the N face, (000-1), of GaN under SiO₂. Added atoms follow the last. A change is an atom's binding energy with the defect, less its own in the clean stack. Places in Å count from the defect's centre, with z across the layers. In the model of the images the defect is three Gaussian charges of either sign, at that centre and 4 Å above and below it, which add up to its own and are fitted to the far atoms' levels. A size check is what a cell of twice the area, relaxed again, would add to a line's initial-state part, going by the potential at that atom in our DFT code's HSE06. The values don't include it.", "mean_lines_of_the_clean_stack": [{"line": "Ga 2p", "layer": "GaN", "inner_atoms": 45, "of_which_a_hole_counts_in_the_mean": 1, "shift_eV": "the zero", "Ga 2p binding energy from the valence edge of GaN, less that of gaseous GaCl₃ from the vacuum, eV": {"HSE06": -11.11, "r²SCAN": -10.52, "PBEsol": -10.16}, "standard_deviation_of_their_initial_state_shifts_in_PBEsol_eV": 0.11, "slope_of_the_layer's_initial_state_shifts_along_z_in_PBEsol_eV_per_nm": -0.02, "part of the line that is screening by the other layers, in the continuum model, eV": 0.05}, {"line": "Si 2p", "layer": "amorphous SiO₂", "inner_atoms": 19, "of_which_a_hole_counts_in_the_mean": 3, "shift_eV": "the zero", "Si 2p binding energy from the valence edge of GaN, eV": {"HSE06": 100.65, "r²SCAN": 101.21, "PBEsol": 101.28}, "standard_deviation_of_their_initial_state_shifts_in_PBEsol_eV": 0.14, "slope_of_the_layer's_initial_state_shifts_along_z_in_PBEsol_eV_per_nm": 0.08, "part of the line that is screening by the other layers, in the continuum model, eV": -0.13}, {"line": "O 1s", "layer": "amorphous SiO₂", "inner_atoms": 36, "of_which_a_hole_counts_in_the_mean": 3, "shift_eV": "the zero", "O 1s binding energy from the valence edge of GaN, eV": {"HSE06": 529.62, "r²SCAN": 530.25, "PBEsol": 530.56}, "standard_deviation_of_their_initial_state_shifts_in_PBEsol_eV": 0.16, "slope_of_the_layer's_initial_state_shifts_along_z_in_PBEsol_eV_per_nm": 0.08, "part of the line that is screening by the other layers, in the continuum model, eV": -0.13}], "the_same_atoms_in_the_clean_stack": [{"atom": "O160", "place": "1.7 Å into the amorphous SiO₂ from interface 2", "bonds_angstrom": {"Si206": 1.554, "Ga157": 1.783}, "bond_angles_degrees": [142], "iao_charge": -0.87, "O 1s shift, eV": {"HSE06": -1.4, "r²SCAN": -1.4, "PBEsol": -1.33}, "parts_of_PBEsol's_shift_eV": {"initial_state": -0.57, "final_state": -0.76}}, {"atom": "Ga169", "place": "1.2 Å into the amorphous SiO₂ from interface 2", "bonds_angstrom": {"O170": 1.804, "O172": 1.836, "O171": 1.89, "N8": 2.027}, "iao_charge": 1.16, "Ga 2p shift, eV": {"HSE06": 0.49, "r²SCAN": 0.46, "PBEsol": 0.45}, "parts_of_PBEsol's_shift_eV": {"initial_state": -0.4, "final_state": 0.85}}, {"atom": "Si206", "place": "1.1 Å into the amorphous SiO₂ from interface 2", "bonds_angstrom": {"O160": 1.554, "O246": 1.622, "O251": 1.644, "N11": 1.778}, "iao_charge": 1.72, "Si 2p shift, eV": {"HSE06": -0.8, "r²SCAN": -0.81, "PBEsol": -0.76}, "parts_of_PBEsol's_shift_eV": {"initial_state": -0.2, "final_state": -0.56}}], "with_the_defect": [{"charge": "+1", "net_spin_moment_mu_B": 0, "Fermi levels at which our DFT code's HSE06 has it lowest of the charges that stayed at the defect, in eV over the valence edge of GaN where that layer comes nearest, in a gap of 3.21 eV": [0.0, 3.16], "place": "2.4 Å into the amorphous SiO₂ from interface 2", "new_bonds_angstrom": {"O160–H267": 1.03}, "atoms_with_a_hole": [{"atom": "O160", "which": "bonded to the added H", "place": "1.8 Å into the amorphous SiO₂ from interface 2", "bonds_angstrom": {"H267": 1.033, "Si206": 1.649, "Ga157": 1.939}, "bond_angles_degrees": [102, 108, 134], "iao_charge": -0.76, "O 1s shift, eV": {"HSE06": 1.74, "r²SCAN": 1.7, "PBEsol": 1.61}, "parts_of_PBEsol's_shift_eV": {"initial_state": 2.15, "final_state": -0.54}, "change_eV": {"HSE06": 3.15, "r²SCAN": 3.1, "PBEsol": 2.94}, "parts_of_PBEsol's_change_eV": {"initial_state": 2.72, "final_state": 0.22}, "size_check_eV": -0.02}, {"atom": "Ga169", "which": "5.4 Å from the defect's centre", "place": "1.2 Å into the amorphous SiO₂ from interface 2", "bonds_angstrom": {"O170": 1.807, "O172": 1.833, "O171": 1.895, "N8": 2.033}, "iao_charge": 1.16, "Ga 2p shift, eV": {"HSE06": 0.93, "r²SCAN": 0.88, "PBEsol": 0.86}, "parts_of_PBEsol's_shift_eV": {"initial_state": 0.03, "final_state": 0.83}, "change_eV": {"HSE06": 0.44, "r²SCAN": 0.42, "PBEsol": 0.41}, "parts_of_PBEsol's_change_eV": {"initial_state": 0.43, "final_state": -0.02}, "size_check_eV": -0.02}, {"atom": "Si206", "which": "2.2 Å from the defect's centre", "place": "1.1 Å into the amorphous SiO₂ from interface 2", "bonds_angstrom": {"O246": 1.613, "O251": 1.622, "O160": 1.649, "N11": 1.741}, "iao_charge": 1.73, "Si 2p shift, eV": {"HSE06": 0.64, "r²SCAN": 0.6, "PBEsol": 0.59}, "parts_of_PBEsol's_shift_eV": {"initial_state": 1.19, "final_state": -0.6}, "change_eV": {"HSE06": 1.44, "r²SCAN": 1.41, "PBEsol": 1.34}, "parts_of_PBEsol's_change_eV": {"initial_state": 1.39, "final_state": -0.05}, "size_check_eV": -0.01}], "near_atoms_angstrom": {"H267": [0.0, 0.0, 0.0], "O160": [0.88, 0.04, 0.54], "O249": [-1.4, 0.0, -0.35], "Si206": [1.07, -1.4, 1.32], "O246": [-0.39, -2.01, 0.99], "Ga157": [0.93, 1.89, 1.1], "O158": [0.18, 2.54, -0.39], "Si179": [-2.4, -0.21, 1.0], "Si183": [-1.85, 0.46, -1.9], "O236": [-0.67, 1.13, -2.8], "O251": [2.29, -2.36, 0.83], "N6": [-1.89, -0.4, 2.8], "O216": [-2.98, 1.3, 1.04], "N11": [1.22, -1.21, 3.04], "N12": [0.41, 1.86, 3.0], "Ga24": [-0.14, 0.1, 3.62], "O210": [-2.44, -0.89, -2.54], "Ga169": [1.93, -4.94, 1.16]}, "PBEsol's initial-state changes of the near atoms' lines, with no hole, eV": {"O160 1s": 2.72, "O249 1s": 1.45, "Si206 2p": 1.39, "O246 1s": 0.83, "Ga157 2p": 1.16, "O158 1s": 0.76, "Si179 2p": 0.79, "Si183 2p": 0.76, "O236 1s": 0.65, "O251 1s": 0.75, "N6 1s": 0.57, "O216 1s": 0.6, "N11 1s": 0.7, "N12 1s": 0.68, "Ga24 2p": 0.6, "O210 1s": 0.6}}, {"charge": "−1", "net_spin_moment_mu_B": 0, "Fermi levels at which our DFT code's HSE06 has it lowest of the charges that stayed at the defect, in eV over the valence edge of GaN where that layer comes nearest, in a gap of 3.21 eV": [3.17, 3.21], "place": "3.7 Å into the amorphous SiO₂ from interface 2", "new_bonds_angstrom": {"Ga169–H267": 1.54}, "broken_bonds_angstrom": {"N8–Ga169": 3.37}, "atoms_with_a_hole": [{"atom": "O160", "which": "5.1 Å from the defect's centre", "place": "1.7 Å into the amorphous SiO₂ from interface 2", "bonds_angstrom": {"Si206": 1.556, "Ga157": 1.78}, "bond_angles_degrees": [143], "iao_charge": -0.88, "O 1s shift, eV": {"HSE06": -1.91, "r²SCAN": -1.89, "PBEsol": -1.81}, "parts_of_PBEsol's_shift_eV": {"initial_state": -1.08, "final_state": -0.73}, "change_eV": {"HSE06": -0.5, "r²SCAN": -0.49, "PBEsol": -0.48}, "parts_of_PBEsol's_change_eV": {"initial_state": -0.51, "final_state": 0.03}, "size_check_eV": 0.08}, {"atom": "Ga169", "which": "bonded to the added H", "place": "2.2 Å into the amorphous SiO₂ from interface 2", "bonds_angstrom": {"H267": 1.542, "O170": 1.873, "O171": 1.888, "O172": 1.921}, "iao_charge": 0.96, "Ga 2p shift, eV": {"HSE06": -0.81, "r²SCAN": -0.76, "PBEsol": -0.72}, "parts_of_PBEsol's_shift_eV": {"initial_state": -1.7, "final_state": 0.98}, "change_eV": {"HSE06": -1.3, "r²SCAN": -1.22, "PBEsol": -1.17}, "parts_of_PBEsol's_change_eV": {"initial_state": -1.3, "final_state": 0.13}, "size_check_eV": -0.02}, {"atom": "Si206", "which": "4.2 Å from the defect's centre", "place": "1.0 Å into the amorphous SiO₂ from interface 2", "bonds_angstrom": {"O160": 1.556, "O246": 1.62, "O251": 1.629, "N11": 1.779}, "iao_charge": 1.72, "Si 2p shift, eV": {"HSE06": -1.42, "r²SCAN": -1.42, "PBEsol": -1.34}, "parts_of_PBEsol's_shift_eV": {"initial_state": -0.81, "final_state": -0.53}, "change_eV": {"HSE06": -0.62, "r²SCAN": -0.6, "PBEsol": -0.58}, "parts_of_PBEsol's_change_eV": {"initial_state": -0.61, "final_state": 0.03}, "size_check_eV": 0.05}], "near_atoms_angstrom": {"H267": [0.0, 0.0, 0.0], "Ga169": [-0.05, -0.45, 1.48], "O172": [1.65, -0.01, 2.27], "O170": [-1.65, -0.04, 2.35], "O171": [-0.59, -2.24, 1.74], "O256": [1.69, -0.05, -2.41], "O257": [1.93, 2.21, -1.04], "O251": [0.35, 2.23, 2.18], "Si177": [1.46, 1.55, -2.43], "O232": [-0.07, 2.01, -2.81], "O244": [-2.81, -2.32, 0.11], "Si186": [-1.88, -3.01, 1.21], "O215": [-2.61, 1.41, -2.58], "Si209": [-2.8, 0.96, 2.7], "O253": [2.98, 2.38, 1.33], "Si196": [3.11, -0.57, 2.59], "O246": [-2.32, 2.46, 2.31], "Si206": [-0.9, 3.17, 2.63], "O160": [-0.95, 4.57, 1.95]}, "PBEsol's initial-state changes of the near atoms' lines, with no hole, eV": {"Ga169 2p": -1.3, "O172 1s": -1.1, "O170 1s": -0.89, "O171 1s": -0.97, "O256 1s": -0.29, "O257 1s": -0.34, "O251 1s": -0.77, "Si177 2p": -0.28, "O232 1s": -0.27, "O244 1s": -0.41, "Si186 2p": -0.71, "O215 1s": -0.23, "Si209 2p": -0.61, "O253 1s": -0.45, "Si196 2p": -0.63, "O246 1s": -0.54}}], "agreement_of_the_functionals_on_the_changes": {"margin": 0.1, "all methods": {"on_each_atom's_sign": {"agree": 6, "disagree": 0}, "on_each_pair's_order": {"agree": 14, "disagree": 0, "too_close_to_tell": 1}}, "r²SCAN against HSE06": {"on_each_atom's_sign": {"agree": 6, "disagree": 0}, "on_each_pair's_order": {"agree": 15, "disagree": 0}, "mean_difference": 0.00167, "mean_absolute_difference_as_percent_of_the_mean_size": 2.8, "mean_absolute_difference_in_changes_between_atoms_as_percent_of_their_mean_size": 2.8}, "PBEsol against HSE06": {"on_each_atom's_sign": {"agree": 6, "disagree": 0}, "on_each_pair's_order": {"agree": 14, "disagree": 0, "too_close_to_tell": 1}, "mean_difference": -0.025, "mean_absolute_difference_as_percent_of_the_mean_size": 7.1, "mean_absolute_difference_in_changes_between_atoms_as_percent_of_their_mean_size": 7.4}}, "median minutes for one hole on 32 CPUs, with each functional starting from the last one's orbitals": {"PBEsol": 6.6, "r²SCAN": 6.4, "HSE06": 53.4}, "run_times": ["single points of the ground state in VASP, in PBEsol, then r²SCAN, then HSE06, 3 runs (266 to 267 atoms): 4,218 to 5,250 s each on 32 vCPUs (AMD EPYC, Intel Xeon).", "single points with a core hole in VASP, in PBEsol, then r²SCAN, then HSE06, 16 runs (266 to 267 atoms): 2,601 to 5,463 s each on 32 vCPUs (AMD EPYC, Intel Xeon)."]}